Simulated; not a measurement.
{"film": "amorphous In–Zn oxide (In:Zn = 1:2)", "defect": "an oxygen vacancy", "method": "Plane-wave PAW DFT in VASP 6.6.1, with the potentials In_d, Ga_d_GW, Zn, O and H, at 450 eV, in a periodic amorphous cell of about 72 metal atoms, made self-consistent at the one k-point (¼, ¼, ¼). Each run begins with a rough one in PBEsol, which in a charged cell gives a BRMIX warning, as it starts from neutral atoms. Every run is a single point at a structure that r²SCAN relaxed in our DFT code, in a cell that a learned potential had quenched. A defect's structure is a minimum from a search about one site. It needn't be the lowest there, nor its charge the stable one. The cell has one defect for about 100 O, and a uniform background cancels any charge. Its O are matched to the perfect film's by the least movement, which also names any vacant site, and a distance from the defect is from the nearest of that site and its H. r²SCAN and LAK are meta-GGAs, and HSE06 is a screened hybrid. A shift is a core electron's binding energy, as XPS sees it, less its element's mean in the perfect cell. An initial-state shift has no hole, and is that of the depth of r²SCAN's 1s level, for the metals too. A shift with the hole comes from the cost in total energy of taking an electron from one atom's O 1s, In 3d, Ga 2p or Zn 2p shell and out of the cell, while the valence electrons relax, without spin, and the atoms and the other core electrons are held. That cost less the 1s level's depth is set against its mean over eight O, or two atoms of that metal, drawn at random from the perfect cell, and the difference is added to the initial-state shift. A defect's cell is aligned with the perfect one on the levels of the half of the atoms that lie furthest from the defect. The atoms described are any hydroxyl's O, the nearest metal to any H on metal and, where electrons are trapped, the nearby metal or pair of metals whose spheres gain most s electrons in r²SCAN. Beside an H, those must also match the metals that hold the electrons in our DFT code. If that leaves no O or no metal, the most changed one is added, which is that within 4 Å whose 1s level the defect moves most, up or down. In, Ga and Zn count as bonded to O within 2.65, 2.35 and 2.5 Å, and to H within 2.45, 2.2 and 2.25, and H to O within 1.3.", "film's_making": "The film is modelled by 7 cubic, periodic and stoichiometric cells of 156 atoms, with no surface and no hydrogen of their own. A learned potential cooled each from a melt, at 10 K/ps from 1,900 to 700 K, at no pressure. 1 more of this film's cells was dropped for beginning to crystallise. r²SCAN relaxed the cells to zero pressure, though a cube keeps a shear stress of about 1 GPa, and aged them: it put a vacancy (neutral, and +2) or a proton at each O, or a hydride beside each metal atom, relaxed, undid that and relaxed again, and kept any form that was over 0.04 eV lower with no O–O or metal–metal bond. A wider search can still find lower ones. A sputtered or ALD film isn't made so, and its structure may differ.", "known_errors": "An initial-state shift can have the wrong sign beside a defect: in our first 450 or so defects, r²SCAN's hole added 0.4 to 1.0 eV at a hydroxyl, and took 0.3 to 1.0 eV from a metal with trapped electrons, 0.2 ± 0.1 from a hydride's metal and 0.1 ± 0.2 from an O beside a vacancy. Beside a charged defect that was alone, with no free carriers, the shifts would be roughly 0.2 eV higher for each positive charge and lower for each negative one, which can be 100% of them, and that isn't added. The few drawn atoms leave the zero of the shifts with a hole unsure by about 0.04 eV, or 8% of a shift of 0.5 eV. In five defects' cells, a cutoff of 600 eV or four k-points moved r²SCAN's shifts by at most 0.01 eV, or 2% of their mean size. Between gases, such shifts were within about 5% of those of PySCF with all electrons, though each metal had only two or three gases. No larger cell was tried, and no second code has repeated a film.", "lab_check": "Against hydroxyls' measured O 1s shifts in eight crystalline hydroxides and oxyhydroxides, r²SCAN's were 14% (0.16 eV) off on average, mostly too small, which passes our bar of 25%. LAK's and HSE06's were 12% off. In amorphous InGaZnO₄, ZnGa₂O₄ and ZnAl₂O₄, seven separations of O 1s from a metal's line, less the same in that metal's own oxide, were 92% (0.23 eV) off in r²SCAN, which misses that bar, though the sources themselves scatter by 0.1 to 0.3 eV. The shifts of metal–metal bonds in GaSe and InSe had the right sign and were 33% too small, but are too few for a test. No shift at a vacancy or a hydride was checked.", "series": "XPS shifts: oxygen vacancies in amorphous In–Zn oxide (In:Zn = 1:2)", "cell": {"name": "cell 2, site 138", "atoms_with_no_defect": "In24 Zn48 O84", "side_Å": 12.53, "film's_density_g/cm³": 6.17}, "charge": "0", "metals_about_the_vacant_site_in_the_perfect_film": "InZn3", "atoms_within_4_Å_of_the_defect_or_described_below,_by_their_numbers_in_this_cell,_xyz_in_Å": "the vacant site: 0.00 0.00 0.00; In 14: -0.55 -1.08 -1.52; Zn 52: 0.04 1.74 -1.06; Zn 68: 1.59 -0.38 1.94; Zn 29: -1.38 1.36 1.68; O 131: 0.24 0.88 2.58; O 127: 1.92 2.06 -0.36; O 128: -1.20 2.63 0.29; O 103: -2.62 -1.15 -0.85; O 133: -0.40 -3.03 -0.51; O 129: -1.28 -1.77 2.26; O 106: 1.91 -2.25 1.35; Zn 42: -2.89 -1.18 1.11; Zn 48: 0.03 -3.02 1.38; O 91: 1.44 -2.10 -2.47; O 126: -3.14 0.62 1.86; O 152: 3.34 0.31 1.72; Zn 47: -0.42 -0.67 3.79; In 15: 3.79 0.94 -0.23; O 138: -0.23 3.16 -2.41; Zn 69: 1.91 3.28 1.20", "about_this_form": ["This form is a minimum in r²SCAN, but not in HSE06. Relaxing it in HSE06 in our DFT code led to another structure, with a move of 0.7 Å. All values here, HSE06's included, are at r²SCAN's structure.", "In r²SCAN this form's highest filled level lies 0.3 to 0.7 eV under the conduction edge. ", "The perfect film here is a lower form of the cell, to which the search for this defect led, though the drawn atoms are the first form's.", "The film doesn't go back once this defect is undone, so its changes include a lasting rearrangement."], "atoms": [{"line": "O 1s of atom 131", "is": "the most changed O within 4 Å", "neighbours_(and_how_many_O_each_metal_has)": "Zn at 1.91 Å (3 O), Zn at 1.95 Å (4 O), Zn at 2.00 Å (4 O), Zn at 2.07 Å (5 O)", "from_the_defect_Å": 2.73, "in_the_perfect_film": "Zn at 1.96 Å (4 O), Zn at 1.97 Å (4 O), Zn at 1.99 Å (4 O), Zn at 2.04 Å (4 O)", "moved_from_there_Å": 0.15, "initial-state_shift_in_r²SCAN_eV": 0.61, "of_which_the_change_from_the_perfect_film_eV": 0.64, "shift_with_the_hole_eV": {"r²SCAN": 0.61, "LAK": 0.6, "HSE06": 0.59}}, {"line": "In 3d of atom 14", "is": "a metal with a share of the trapped electrons", "neighbours": "O at 2.18, 2.20, 2.28 and 2.43 Å; nearest metal Zn at 2.93 Å", "from_the_defect_Å": 1.95, "in_the_perfect_film": "O at 2.08, 2.09, 2.10, 2.20 and 2.27 Å; nearest metal Zn at 2.99 Å", "moved_from_there_Å": 0.37, "s_electrons_gained_in_r²SCAN": 0.15, "initial-state_shift_in_r²SCAN_eV": 0.23, "of_which_the_change_from_the_perfect_film_eV": 0.12, "shift_with_the_hole_eV": {"r²SCAN": -0.29, "LAK": -0.27, "HSE06": -0.36}}], "other_atoms_within_4_Å": {"columns": "the atom (and its neighbours), its distance from the defect in Å, its initial-state shift in r²SCAN, and the change in that from the perfect film, in eV", "rows": ["Zn 52 (3 O, was 4 O) 2.04 0.48 0.82", "Zn 68 (4 O) 2.54 0.59 0.52", "Zn 29 (3 O, was 4 O) 2.56 0.78 0.61", "O 127 (InZn3) 2.84 0.41 0.06", "O 128 (Zn4) 2.90 0.10 0.15", "O 103 (InZn3) 2.99 0.07 -0.15", "O 133 (InZn3) 3.10 -0.24 -0.08", "O 129 (InZn3) 3.14 0.54 -0.01", "O 106 (Zn4) 3.25 0.52 0.20", "Zn 42 (4 O) 3.31 0.11 0.02", "Zn 48 (4 O) 3.32 -0.12 0.06", "O 91 (InZn3) 3.55 0.13 -0.35", "O 126 (In2Zn2) 3.70 0.19 0.15", "O 152 (InZn3) 3.77 -0.04 0.16", "Zn 47 (5 O, was 4 O) 3.87 0.21 0.20", "In 15 (5 O) 3.92 0.43 0.05", "O 138 (In2Zn) 3.98 -0.29 -0.17", "Zn 69 (4 O) 3.98 0.01 0.00"]}, "initial-state_shifts_in_r²SCAN_of_the_cell's_83_O": {"mean_change_from_the_perfect_film_of_the_11_within_4_Å_eV": 0.06, "greatest_eV": {"here": 0.63, "at_the_same_sites_in_the_perfect_film": 0.65}, "number_over_+0.8_eV": {"here": 0, "at_the_same_sites_in_the_perfect_film": 0}}, "mean_seconds_for_one_hole_on_16_vCPUs,_with_the_last_two_starting_from_r²SCAN's_orbitals": {"the start in PBEsol": 250, "r²SCAN": 458, "LAK": 486, "HSE06": 2476}, "run_times": ["r²SCAN ground state, with core levels and field gradients, in VASP, 2 runs (155 to 156 atoms): 553 to 655 s each on 16 vCPUs (AMD EPYC, Intel Xeon).", "single points with a core hole in r²SCAN, then LAK, then HSE06, in VASP, 2 runs (155 atoms): 3,011 to 4,331 s each on 16 vCPUs (AMD EPYC, Intel Xeon).", "LAK ground state, with core levels and field gradients, in VASP (155 atoms): 740 s on 16 vCPUs (AMD EPYC).", "HSE06 ground state, with core levels and field gradients, in VASP (155 atoms): 2,235 s on 16 vCPUs (AMD EPYC)."]}